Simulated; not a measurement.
{"formula": "Ca2LaCo4Ga2", "space_group": "C2/m", "property": "orbital make-up of the electronic states", "method": {"name": "r²SCAN, with Löwdin's projections of the states", "program": "our DFT code", "known_error": "In our tests on 61 crystals, our DFT code and VASP agreed within 0.05 eV on a centre and 1 point on a share nine times in ten, but another choice of orbitals often changes a share by 10 to 60% of itself, and typically moves a centre by 0.1 eV, or by 0.3 for an early metal's d and 0.7 for a metal's p."}, "notes": ["Our DFT code projects the states on free atoms' orbitals, made orthogonal by Löwdin's method, and our own script averages over energy, so counts and shares are approximate.", "A shell's centre is the mean energy of the middle 80% of its filled states, over all its element's atoms, and its marks are the means around their 10% and 90% points. Its count includes its share of the bonds, so a formally empty shell has one too.", "Energies are from the Fermi level, and states are counted down to −12 eV, or −17 for La 5d, Ga 4s and Ga 4p. A shell may have gaps between its marks, so its centre is a mean and needn't be a level. Weight in a distant band can pull a mark far out, and the centre too.", "Densities of states are of both spins, and are converged to about 5%, except beside narrow peaks and in dips. Those at the Fermi level are averaged over about 0.1 eV, so beside a steep edge they take in its tail.", "The rest of the states lies in shells that aren't named, such as most elements' outer s, or in no orbital, as between the atoms. Most metals' empty p shells aren't projected on, so their neighbours' counts and shares take in part of that weight.", "The empty d shell of Ca is projected on for the shares, and not for the counts.", "The d shells of Ca and La are wide enough to take in part of the neighbours' states, so their weight in the filled states and at the Fermi level can be too high.", "The f shell of La is empty in the free atom, so its count is mixed in from other states, and its weight in the filled states and at the Fermi level depends much on the projection.", "The remaining notes are on the crystal's structure and ground state.", "r²SCAN puts the magnetic metals Cr, Fe and Co too low in energy beside many of their compounds, so one that has been made can seem unstable, most of all where that element is among its competing phases.", "r²SCAN can give a metal moments that are too large, or that the real one lacks, and can choose the wrong order."], "structure": {"cell": {"a": 10.516, "b": 4.245, "c": 8.034, "beta": 104.36}, "sites": [["Ca", "4i", 0.3692, 0, 0.6133], ["La", "2a", 0, 0, 0], ["Co", "4i", 0.0787, 0, 0.6378], ["Co", "4i", 0.2373, 0, 0.9201], ["Ga", "4i", 0.333, 0, 0.2284]], "relaxed_in": "r²SCAN", "starting_structure": "a calculated one from the Open Quantum Materials Database"}, "values": {"filled_shells": {"La 5d": {"electrons_per_atom": 2.2, "centre_eV": -2.23, "lower_mark_eV": -5.6, "upper_mark_eV": -0.4}, "La 4f": {"electrons_per_atom": 0.2, "centre_eV": -1.54, "lower_mark_eV": -3.5, "upper_mark_eV": -0.4}, "Co 3d": {"electrons_per_atom": 7.9, "centre_eV": -2.05, "lower_mark_eV": -3.6, "upper_mark_eV": -0.6}, "Ga 4s": {"electrons_per_atom": 1.4, "centre_eV": -6.8, "lower_mark_eV": -8.1, "upper_mark_eV": -2.7}, "Ga 4p": {"electrons_per_atom": 2.8, "centre_eV": -2.48, "lower_mark_eV": -4.5, "upper_mark_eV": -0.5}}, "states_at_the_fermi_level_per_eV_per_atom": 0.51, "mean_states_per_eV_per_atom_in_ranges_from_the_fermi_level": {"−1.5 to 0 eV": 1.04, "−0.3 to 0 eV": 0.65, "0 to 0.3 eV": 0.42, "0 to 1.5 eV": 0.82}, "shares_at_the_fermi_level_percent": {"Co 3d": 40, "Ga 4p": 21, "La 5d": 14, "Ca 3d": 10, "La 4f": 1, "Ga 4s": 1, "the rest": 13}, "states_at_the_fermi_level_per_eV_per_atom_of_its_element": {"Ca 3d": 0.23, "La 5d": 0.63, "La 4f": 0.06, "Co 3d": 0.46, "Ga 4s": 0.023, "Ga 4p": 0.49}}, "ground_state": {"method": "r²SCAN", "program": "our DFT code", "energy_above_hull_meV_per_atom": 139, "magnetic_order": "ferromagnetic"}, "notes_on_the_results": {"notes": ["Within 1.5 eV of the Fermi level the density of states, per eV and atom and averaged over about 0.1 eV, is highest (1.31) at −0.70 eV. Within 1.5 eV of the Fermi level it is lowest (0.41) at +0.20 eV."]}, "run_times": {"this_property": ["Our DFT code, r²SCAN single point with density of states, 2 runs (9 atoms, 405 k-points, 2,601-point k-mesh for the density of states, spin-polarised): 1.9 to 2.1 min each on 16 vCPUs (AMD EPYC).", "Of these, the runs added for the analysis of the shells (methods run: r²SCAN) used 31 vCPU-minutes.", "Of these, the runs added for the analysis of the Fermi level (methods run: r²SCAN) used 33 vCPU-minutes.", "A calculation may also rest on runs that weren't added for it."]}}